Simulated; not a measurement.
{"material": "amorphous Hf₄₄Si₃₅Ti₂₁ oxide", "family": "amorphous high-κ oxides", "design": {"base": "Hf", "second": "Si", "second_percent": 35, "third": "Ti", "third_percent": 21, "fourth": null, "fourth_percent": 0, "nitrogen": 0}, "nominal_atomic_percent": {"Hf": 14.67, "O": 66.67, "Si": 11.67, "Ti": 7.0}, "method": "One cell of this glass, which learned potentials quenched from the melt and DFT then relaxed. One cell's values scatter about the glass's. Springs kept the hot anions from pairing. So fast a quench leaves more disorder than a real glass has, and the composition may really crystallise or unmix. VASP then calculated the cells in r²SCAN+rVV10 at one k-point, without spin. A cell counts as relaxed if no force is over 0.15 eV/Å. A learned potential proposes how the ions follow a strain or a field, and directions in which it slides are pinned. That can leave one cell's modulus a fifth too high. The moduli are Voigt's averages, an upper bound. Neighbours are counted within 1.32 times the cation's usual distance to its three nearest anions, and their means are over the cations. The mean bond length averages each kind of bond's median. The formation energy is from the elements' crystals and molecules, whose runs had their own cutoff and k-meshes, with no correction. The electrons' responses are plain r²SCAN's. The spectrum is of independent electrons on a finer mesh, with the empty bands raised by HSE06's shift. Tauc's line is fitted where α is 30,000 to 200,000 per cm, and no gap is given where it ends well below the cells' lowest transitions. The index is at 633 nm, from ε∞ in a finite field, with that spectrum's dispersion.", "check_against_measurements": {"summary": "Against measurements on dense films and bulk glasses of oxides and oxynitrides, this method's mean error, and its root-mean-square error in a change, were: density 1% low and 5% (45 cases); Young's modulus 18% low and 21% (29 cases); index 1% high and 3% (34 cases); dielectric constant κ 3% low and 37% (76 cases); Tauc gap 13% low and 23% (31 cases, and 1 with no value). Over amorphous materials of all sorts, they were 1% high and 2% for 50 bond lengths, and 1% high and 13% for 53 coordination numbers. No formation energy or thermal conductivity was compared.", "properties": {"density": {"bar": "met", "least_change_taken_as_resolved": "12%"}, "Young's modulus": {"bar": "missed, with an error in a change of 21% (23% among films), against a bar of 11% and 64% for predicting no change", "least_change_taken_as_resolved": "26%"}, "refractive index": {"bar": "missed, with an error in a change of 4.1% among films, against a bar of 3.5% and 19% for predicting no change", "least_change_taken_as_resolved": "7%"}, "dielectric constant κ": {"bar": "missed, with an error in a change of 37% (45% among films), against a bar of 15% and 90% for predicting no change", "least_change_taken_as_resolved": "57%"}, "Tauc gap": {"bar": "missed, with an error in a change of 23%, against a bar of 9% and 39% for predicting no change", "least_change_taken_as_resolved": "26%"}, "mean bond length": {"bar": "missed, with an error in a change of 2.7% among films, against a bar of 2% and 22% for predicting no change", "least_change_taken_as_resolved": "4%"}, "mean coordination number": {"bar": "missed, with an error in a change of 13% (15% among films), against a bar of 10% and 69% for predicting no change", "least_change_taken_as_resolved": "17%"}}}, "atoms_in_the_cell": {"Hf": 15, "O": 68, "Si": 12, "Ti": 7}, "density_g_per_cm3": 5.51, "youngs_modulus_gpa": 96.194, "mean_coordination": 5.176, "mean_bond_length_angstrom": 1.929, "formation_energy_ev_per_atom": -3.341, "static_dielectric_constant": 11.157, "refractive_index": 1.894, "tauc_gap_ev": 4.45, "bulk_modulus_gpa": 61.886, "shear_modulus_gpa": 38.759, "electronic_dielectric_constant": 3.479, "hse06_gap_between_levels_at_gamma_ev": 4.332, "failures": [], "structure_from_the_learned_potential": {"cubic_cell_side_angstrom": 11.069, "positions_angstrom": {"Hf": [[10.089, 2.078, 2.665], [7.345, 1.77, 0.987], [1.891, 0.858, 0.816], [6.858, 9.767, 10.652], [8.263, 10.776, 4.186], [2.53, 10.458, 3.964], [4.649, 2.839, 5.59], [9.755, 5.448, 4.407], [10.706, 8.786, 4.619], [2.921, 6.15, 0.231], [5.312, 0.391, 8.324], [10.429, 3.42, 7.159], [6.091, 7.63, 7.746], [9.898, 1.082, 10.14], [3.146, 5.006, 7.872]], "O": [[7.263, 3.569, 7.969], [2.177, 9.037, 8.077], [1.391, 8.73, 3.173], [9.853, 7.115, 5.835], [8.199, 8.452, 7.638], [8.517, 9.346, 0.647], [3.111, 1.366, 4.354], [2.904, 4.037, 5.997], [3.271, 0.118, 8.442], [5.836, 1.974, 9.533], [7.885, 6.084, 4.392], [9.939, 3.935, 3.196], [6.893, 6.358, 0.81], [8.547, 4.988, 10.604], [1.004, 0.203, 7.212], [7.235, 10.664, 5.985], [10.802, 7.878, 8.216], [0.327, 4.873, 5.652], [8.888, 4.231, 6.014], [6.81, 3.669, 1.069], [3.145, 2.361, 1.186], [1.542, 6.479, 1.532], [4.879, 10.279, 10.057], [9.701, 1.601, 7.052], [9.72, 10.701, 8.782], [6.193, 4.068, 5.684], [4.585, 6.315, 7.809], [7.448, 6.067, 7.212], [1.823, 6.421, 7.715], [4.295, 9.39, 3.953], [5.954, 4.679, 9.936], [2.714, 4.502, 10.01], [3.216, 10.288, 5.912], [6.045, 0.18, 1.143], [6.258, 10.656, 3.73], [9.804, 2.978, 9.201], [4.609, 3.491, 7.859], [9.689, 1.23, 4.465], [5.59, 8.718, 1.137], [1.074, 8.28, 5.92], [7.085, 10.605, 8.667], [2.134, 10.219, 10.833], [8.121, 1.195, 2.681], [1.068, 2.087, 10.402], [0.189, 4.62, 10.527], [1.823, 3.861, 3.619], [10.724, 10.977, 0.537], [9.876, 5.269, 8.327], [1.231, 3.643, 8.215], [5.149, 1.074, 6.402], [0.945, 1.412, 2.458], [6.21, 8.089, 5.574], [9.894, 10.028, 2.873], [4.422, 6.268, 1.417], [0.701, 2.482, 5.739], [5.172, 9.468, 7.343], [4.608, 3.26, 3.64], [3.197, 7.7, 10.242], [10.687, 6.995, 3.341], [0.7, 10.62, 4.676], [9.395, 2.331, 0.759], [8.324, 8.662, 4.144], [3.352, 10.859, 2.078], [8.036, 0.615, 10.594], [6.477, 8.094, 9.608], [9.689, 10.134, 5.882], [6.106, 7.364, 3.157], [10.914, 8.381, 1.06]], "Si": [[5.907, 3.436, 8.866], [7.391, 4.527, 6.64], [7.024, 4.92, 0.103], [1.47, 3.819, 5.173], [1.297, 3.607, 9.838], [9.959, 9.684, 1.271], [7.175, 7.529, 4.35], [9.804, 4.514, 9.78], [0.671, 7.622, 2.22], [1.164, 7.848, 7.456], [2.379, 10.507, 7.27], [5.757, 7.146, 1.627]], "Ti": [[10.856, 0.716, 5.896], [3.075, 2.625, 2.988], [3.253, 9.493, 9.759], [8.525, 10.261, 7.509], [5.105, 10.171, 2.319], [5.396, 9.946, 5.52], [9.357, 7.002, 7.513]]}}, "structure_relaxed_by_dft": {"cubic_cell_side_angstrom": 11.017, "positions_angstrom": {"Hf": [[10.047, 2.041, 2.636], [7.319, 1.773, 0.925], [1.86, 0.818, 0.793], [6.842, 9.719, 10.58], [8.223, 10.744, 4.14], [2.506, 10.451, 3.97], [4.591, 2.763, 5.511], [9.694, 5.423, 4.366], [10.654, 8.742, 4.606], [2.93, 6.049, 0.233], [5.259, 0.448, 8.336], [10.362, 3.413, 7.12], [6.046, 7.588, 7.686], [9.876, 1.066, 10.035], [3.138, 4.937, 7.804]], "O": [[7.22, 3.543, 7.936], [2.151, 8.997, 8.075], [1.401, 8.721, 3.147], [9.797, 7.076, 5.804], [8.14, 8.415, 7.586], [8.459, 9.303, 0.684], [3.093, 1.415, 4.407], [2.894, 3.995, 5.939], [3.233, 0.144, 8.459], [5.853, 1.99, 9.6], [7.821, 6.06, 4.348], [9.919, 3.899, 3.174], [6.892, 6.377, 0.836], [8.534, 5.019, 10.564], [0.944, 0.223, 7.258], [7.195, 10.628, 5.941], [10.745, 7.843, 8.189], [0.32, 4.855, 5.605], [8.83, 4.199, 5.964], [6.809, 3.682, 1.067], [3.071, 2.387, 1.108], [1.572, 6.444, 1.533], [4.871, 10.249, 10.012], [9.629, 1.577, 7.075], [9.677, 10.563, 8.757], [6.132, 4.013, 5.646], [4.581, 6.235, 7.731], [7.401, 6.03, 7.167], [1.82, 6.367, 7.708], [4.263, 9.404, 3.967], [5.929, 4.708, 9.894], [2.743, 4.424, 9.937], [3.144, 10.282, 5.924], [6.031, 0.185, 1.121], [6.224, 10.649, 3.703], [9.751, 2.98, 9.157], [4.576, 3.382, 7.852], [9.621, 1.252, 4.461], [5.513, 8.696, 1.099], [1.081, 8.227, 5.896], [7.031, 10.591, 8.607], [2.175, 10.079, 10.864], [8.096, 1.186, 2.628], [1.055, 2.029, 10.309], [0.231, 4.586, 10.475], [1.822, 3.832, 3.559], [10.698, 10.924, 0.511], [9.845, 5.251, 8.28], [1.224, 3.602, 8.147], [5.118, 1.002, 6.355], [0.976, 1.344, 2.48], [6.186, 8.073, 5.568], [9.878, 10.02, 2.86], [4.416, 6.212, 1.428], [0.68, 2.464, 5.696], [5.112, 9.442, 7.334], [4.611, 3.202, 3.555], [3.228, 7.596, 10.185], [10.652, 6.964, 3.327], [0.683, 10.578, 4.697], [9.383, 2.318, 0.724], [8.303, 8.635, 4.118], [3.359, 10.924, 2.106], [8.031, 0.589, 10.516], [6.45, 8.048, 9.548], [9.631, 10.087, 5.855], [6.052, 7.417, 3.149], [10.866, 8.332, 1.047]], "Si": [[5.88, 3.43, 8.86], [7.331, 4.491, 6.592], [7.008, 4.945, 0.113], [1.454, 3.793, 5.116], [1.318, 3.554, 9.769], [9.921, 9.643, 1.26], [7.136, 7.519, 4.335], [9.78, 4.512, 9.745], [0.691, 7.588, 2.208], [1.165, 7.794, 7.435], [2.328, 10.485, 7.294], [5.72, 7.142, 1.622]], "Ti": [[10.784, 0.71, 5.883], [3.061, 2.587, 2.923], [3.271, 9.395, 9.736], [8.473, 10.224, 7.472], [5.089, 10.156, 2.311], [5.351, 9.974, 5.544], [9.3, 6.98, 7.483]]}}, "run_times": ["melt and quench on the learned potential PET-MAD-S 1.6 (with VASP's single points, to correct its pressure), 6 runs (96 to 102 atoms): 3,503 to 8,753 s each on 4 vCPUs (AMD EPYC, Intel Xeon).", "r²SCAN+rVV10 relaxation in VASP, 6 runs (96 to 102 atoms): 415 to 2,402 s each on 16 vCPUs (AMD EPYC, Intel Xeon).", "r²SCAN response to a field in VASP, 4 runs (102 atoms): 1,407 to 2,047 s each on 16 vCPUs (AMD EPYC).", "r²SCAN+rVV10 force constants in VASP, 4 runs (102 atoms): 532 to 1,478 s each on 16 vCPUs (AMD EPYC, Intel Xeon).", "r²SCAN+rVV10 elastic constants in VASP, 6 runs (96 to 102 atoms): 1,140 to 3,174 s each on 16 vCPUs (AMD EPYC, Intel Xeon).", "HSE06 levels in VASP, 4 runs (102 atoms): 186 to 270 s each on 16 vCPUs (AMD EPYC).", "r²SCAN optical spectrum in VASP, 4 runs (102 atoms): 571 to 1,959 s each on 16 vCPUs (AMD EPYC, Intel Xeon).", "r²SCAN response to a field in VASP (again, by damped steps, as the Born charges had missed their sum rule), 2 runs (102 atoms): 2,861 to 3,149 s each on 16 vCPUs (AMD EPYC)."]}